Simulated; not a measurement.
{"formula": "MgB12C2", "space_group": "Imma", "property": "point defect", "of": {"defect": "C vacancy"}, "method": {"name": "DD-RSH-CAM supercell at one k-point, with the atoms held where r²SCAN left them after a search in PBEsol, and corrected for its size", "program": "VASP 6.6.1, with our DFT code for the band gap and the permittivities, and pydefect 0.10.1 for the correction"}, "notes": ["Charges from +2 to −4 were calculated, in a supercell of 120 atoms whose images lie 9.7 Å apart. There, at one mean-value k-point, away from Γ, VASP relaxed 21 defect structures with PBEsol, and then, with r²SCAN, the best at each charge that the defect held. A relaxation stops, often at its first step in the second functional, once it is predicted to gain under 4 meV more in the first or 8 meV in the second, and that gain is counted. One that runs out of steps may have up to 50 meV left. The size correction (after Kumagai and Oba) uses a static permittivity of 10.1 to 14.4 by axis.", "The remaining notes are on the crystal's structure and ground state.", "The gap in r²SCAN is typically 20 to 30% too narrow, by our tests."], "structure": {"cell": {"a": 5.603, "b": 9.802, "c": 7.916}, "sites": [["Mg", "4e", 0, 0.25, 0.1379], ["B", "8h", 0, 0.0936, 0.6814], ["B", "8h", 0, 0.1671, 0.4794], ["B", "16j", 0.1615, 0.0641, 0.3396], ["B", "16j", 0.2396, 0.085, 0.948], ["C", "8h", 0, 0.1619, 0.871]], "relaxed_in": "r²SCAN", "starting_structure": "a calculated one from the Materials Project"}, "values": {"host_band_gap_eV": 3.07, "stable_charges": [2, 1, 0, -1, -2], "transition_levels": [{"charges": "+2/+1", "above_valence_band_eV": 0.36, "below_conduction_band_eV": 2.7}, {"charges": "+1/0", "above_valence_band_eV": 0.81, "below_conduction_band_eV": 2.25}, {"charges": "0/-1", "above_valence_band_eV": 1.66, "below_conduction_band_eV": 1.41}, {"charges": "-1/-2", "above_valence_band_eV": 2.28, "below_conduction_band_eV": 0.79}]}, "ground_state": {"method": "r²SCAN", "program": "our DFT code", "energy_above_hull_meV_per_atom": 0, "magnetic_order": "none"}, "notes_on_the_results": {"notes": ["VASP then ran DD-RSH-CAM on five of the defect's structures and on the perfect cell, with the atoms held. Those are the states that were stable in r²SCAN or might become so, and the hybrid hasn't tested any other charge. The valence-band top is the perfect cell's highest level, moved by r²SCAN's step from its k-point to the true top, and the gap of 3.1 eV is DD-RSH-CAM's by our DFT code. DD-RSH-CAM's share of exact exchange falls from 100% at short range to 14% at long range, which is the inverse of the crystal's electronic permittivity, and is half way between at 0.3 Å.", "As the Fermi level rises through the gap, the defect's charge goes from +2 to +1, then 0, then −1, then −2. (+2/+1) lies 0.36 eV above the valence-band top and 2.70 eV below the conduction-band bottom. (+1/0) lies 0.81 eV above the valence-band top and 2.25 eV below the conduction-band bottom. (0/−1) lies 1.66 eV above the valence-band top and 1.41 eV below the conduction-band bottom. (−1/−2) lies 2.28 eV above the valence-band top and 0.79 eV below the conduction-band bottom.", "Counting from the valence-band top, the study from r²SCAN's energies, in HSE06's gap of 2.9 eV, has (+2/+1) at 0.40 eV; (+1/0) at 0.89 eV; (0/−1) at 1.65 eV; (−1/−2) at 2.35 eV. That puts (+2/+1) 2.54 eV, (+1/0) 2.05 eV, (0/−1) 1.29 eV and (−1/−2) 0.59 eV below HSE06's conduction-band bottom. Not all of that study's levels are settled.", "At a charge of 0, one B atom nearby moves 2.0 Å, into the empty site, and then has 1 C at 1.60 Å and 2 B at 1.67 to 1.72 Å. At a charge of −1, with one unpaired electron and 56% of the atoms' spin on three B, one B atom nearby moves 2.0 Å, into the empty site, and then has 1 C at 1.61 Å and 2 B at 1.66 to 1.72 Å. At a charge of +1, with one unpaired electron and 44% of the atoms' spin on three B, one B atom nearby moves 2.0 Å, into the empty site, and then has 1 C at 1.59 Å and 2 B at 1.67 to 1.72 Å. At a charge of −2, one B atom nearby moves 2.0 Å, into the empty site, and then has 1 C at 1.61 Å and 2 B at 1.65 to 1.72 Å. At a charge of +2, one B atom nearby moves 2.0 Å, into the empty site, and then has 1 C at 1.59 Å and 2 B at 1.67 to 1.72 Å.", "At a charge of 0, −1, +1, −2 and +2 it has in effect become B on C's site beside a vacancy of B. No barrier to that change was calculated, so a plain vacancy may persist, with other levels. Only the nearest neighbours are listed, so longer bonds may be left out."], "on_the_method": {"known_error": "This sort of defect wasn't checked systematically, but donors' levels deeper than 0.1 eV were 0.4 eV from measured ones on average, and anion vacancies' 0.2 eV."}}, "run_times": {"this_property": ["Our DFT code, r²SCAN DFPT permittivity and Born charges with their ground state (30 atoms, 75 k-points, further k-points of its own for the field's response): 19 s on 16 vCPUs (AMD EPYC).", "Our DFT code, RPA@r²SCAN dielectric matrix at one q-point with its ground state (30 atoms, 3 k-points, 907 empty bands, 150 eV screening cutoff): 10 s on 16 vCPUs (AMD EPYC).", "Our DFT code, DD-RSH-CAM single point (30 atoms, 45 k-points): 28 s on 16 vCPUs (Intel Xeon 6975P-C).", "Our DFT code, DD-RSH-CAM's screened stand-in single point with band energies (30 atoms, 45 k-points, bands at 8 k-points): 2.3 min on 16 vCPUs (Intel Xeon).", "Our DFT code, r²SCAN single point (30 atoms, 45 k-points): 6 s on 4 vCPUs (AMD EPYC).", "Our DFT code, HSE06 single point with band energies (30 atoms, 45 k-points, bands at 8 k-points): 70 s on 16 vCPUs (AMD EPYC).", "Our DFT code, r²SCAN single point with band energies (30 atoms, 75 k-points, bands at 4 k-points): 7 s on 4 vCPUs (AMD EPYC).", "Our DFT code, r²SCAN DFPT Γ-point phonons, permittivity and Born charges with their ground state (30 atoms, 75 k-points, further k-points of its own for the field's response): 52 s on 16 vCPUs (AMD EPYC).", "pydefect, finite-size charge corrections, 27 runs: 2 to 4 s each on 4 vCPUs, summing to 74 s.", "Its runs, timed or not, include those on the perfect crystal, and the semilocal search for the defect's structures."]}}